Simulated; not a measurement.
{"formula": "YMo6Se8", "space_group": "R-3", "property": "orbital make-up of the electronic states", "method": {"name": "r²SCAN, with Löwdin's projections of the states", "program": "our DFT code", "known_error": "In our tests on 61 crystals, our DFT code and VASP agreed within 0.05 eV on a centre and 1 point on a share nine times in ten, but another choice of orbitals often changes a share by 10 to 60% of itself, and typically moves a centre by 0.1 eV, or by 0.3 for an early metal's d and 0.7 for a metal's p."}, "notes": ["Our DFT code projects the states on free atoms' orbitals, made orthogonal by Löwdin's method, and our own script averages over energy, so counts and shares are approximate.", "A shell's centre is the mean energy of the middle 80% of its filled states, over all its element's atoms, and its marks are the means around their 10% and 90% points. Its count includes its share of the bonds, so a formally empty shell has one too.", "Energies are from the Fermi level, and states are counted down to −17 eV. A shell may have gaps between its marks, so its centre is a mean and needn't be a level. Weight in a distant band can pull a mark far out, and the centre too.", "Densities of states are of both spins, and are converged to about 5%, except beside narrow peaks and in dips. Those at the Fermi level are averaged over about 0.1 eV, so beside a steep edge they take in its tail.", "The rest of the states lies in shells that aren't named, such as most elements' outer s, or in no orbital, as between the atoms. Most metals' empty p shells aren't projected on, so their neighbours' counts and shares take in part of that weight.", "The d shell of Y is wide enough to take in part of the neighbours' states, so its weight in the filled states and at the Fermi level can be too high.", "These states are calculated without spin–orbit coupling, which would split Se 4p."], "values": {"filled_shells": {"Y 4d": {"electrons_per_atom": 1.7, "centre_eV": null, "lower_mark_eV": null, "upper_mark_eV": -0.8}, "Mo 4d": {"electrons_per_atom": 5.2, "centre_eV": -2.46, "lower_mark_eV": -6.1, "upper_mark_eV": -0.6}, "Se 4p": {"electrons_per_atom": 4.4, "centre_eV": -3.58, "lower_mark_eV": -5.6, "upper_mark_eV": -1.4}}, "states_at_the_fermi_level_per_eV_per_atom": 0.5, "mean_states_per_eV_per_atom_in_ranges_from_the_fermi_level": {"−1.5 to 0 eV": 0.74, "−0.3 to 0 eV": 0.46, "0 to 0.3 eV": 0.23, "0 to 1.5 eV": 0.16}, "shares_at_the_fermi_level_percent": {"Mo 4d": 65, "Se 4p": 28, "Y 4d": 3, "the rest": 4}, "states_at_the_fermi_level_per_eV_per_atom_of_its_element": {"Y 4d": 0.21, "Mo 4d": 0.82, "Se 4p": 0.27}}, "structure": {"cell": {"a": 9.517, "c": 11.817}, "sites": [["Y", "3a", 0, 0, 0], ["Mo", "18f", 0.0172, 0.1692, 0.4063], ["Se", "6c", 0, 0, 0.2369], ["Se", "18f", 0.005, 0.6267, 0.7486]], "relaxed_in": "r²SCAN", "starting_structure": "a calculated one from the Materials Project"}, "ground_state": {"method": "r²SCAN", "program": "our DFT code", "energy_above_hull_meV_per_atom": 13, "magnetic_order": "none"}, "notes_on_the_results": {"notes": ["Part of Y 4d lies far down, among the s bands, which pull its lower mark down to −11.8 eV, and can pull its centre too, which comes out at −4.14 eV, so neither is given as a value.", "Within 1.5 eV of the Fermi level the density of states, per eV and atom and averaged over about 0.1 eV, is highest (1.14) at −1.35 eV. Unaveraged, it is under 0.002, as in a gap or a very light band, from about +0.23 to +1.13 eV.", "The remaining notes are on the crystal's structure and ground state.", "The ground state's Fermi level lies about 0.2 eV below a gap of about 0.9 eV, with 1 hole between them for every 15 atoms."]}, "run_times": {"this_property": ["Our DFT code, r²SCAN single point with density of states (15 atoms, 6×6×6 k-mesh, 10×10×10 k-mesh for the density of states): 45 s on 16 vCPUs (AMD EPYC)."]}}